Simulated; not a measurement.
{"formula": "ScHfZrAl", "space_group": "Pmmm", "property": "orbital make-up of the electronic states", "method": {"name": "r²SCAN, with Löwdin's projections of the states", "program": "our DFT code", "known_error": "In our tests on 61 crystals, our DFT code and VASP agreed within 0.05 eV on a centre and 1 point on a share nine times in ten, but another choice of orbitals often changes a share by 10 to 60% of itself, and typically moves a centre by 0.1 eV, or by 0.3 for an early metal's d and 0.7 for a metal's p."}, "notes": ["Our DFT code projects the states on free atoms' orbitals, made orthogonal by Löwdin's method, and our own script averages over energy, so counts and shares are approximate.", "A shell's centre is the mean energy of the middle 80% of its filled states, over all its element's atoms, and its marks are the means around their 10% and 90% points. Its count includes its share of the bonds, so a formally empty shell has one too.", "Energies are from the Fermi level, and states are counted down to −17 eV. A shell may have gaps between its marks, so its centre is a mean and needn't be a level. Weight in a distant band can pull a mark far out, and the centre too.", "Densities of states are of both spins, and are converged to about 5%, except beside narrow peaks and in dips. Those at the Fermi level are averaged over about 0.1 eV, so beside a steep edge they take in its tail.", "The rest of the states lies in shells that aren't named, such as most elements' outer s, or in no orbital, as between the atoms. Most metals' empty p shells aren't projected on, so their neighbours' counts and shares take in part of that weight.", "The d shell of Sc is wide enough to take in part of the neighbours' states, so its weight in the filled states and at the Fermi level can be too high.", "These states are calculated without spin–orbit coupling, which would split Hf 5d."], "values": {"filled_shells": {"Sc 3d": {"electrons_per_atom": 1.9, "centre_eV": -1.36, "lower_mark_eV": -3.6, "upper_mark_eV": -0.2}, "Hf 5d": {"electrons_per_atom": 3.1, "centre_eV": -1.48, "lower_mark_eV": -3.7, "upper_mark_eV": -0.3}, "Zr 4d": {"electrons_per_atom": 3.2, "centre_eV": -1.47, "lower_mark_eV": -3.6, "upper_mark_eV": -0.3}, "Al 3p": {"electrons_per_atom": 2.5, "centre_eV": -2.29, "lower_mark_eV": -4.2, "upper_mark_eV": -1.0}}, "states_at_the_fermi_level_per_eV_per_atom": 0.89, "mean_states_per_eV_per_atom_in_ranges_from_the_fermi_level": {"−1.5 to 0 eV": 0.89, "−0.3 to 0 eV": 0.88, "0 to 0.3 eV": 1.04, "0 to 1.5 eV": 0.99}, "shares_at_the_fermi_level_percent": {"Zr 4d": 32, "Hf 5d": 30, "Sc 3d": 23, "Al 3p": 4, "the rest": 11}, "states_at_the_fermi_level_per_eV_per_atom_of_its_element": {"Sc 3d": 0.83, "Hf 5d": 1.05, "Zr 4d": 1.15, "Al 3p": 0.13}}, "structure": {"cell": {"a": 4.365, "b": 4.338, "c": 4.37}, "sites": [["Sc", "1a", 0, 0, 0], ["Hf", "1d", 0.5, 0, 0.5], ["Zr", "1f", 0.5, 0.5, 0], ["Al", "1g", 0, 0.5, 0.5]], "relaxed_in": "r²SCAN", "starting_structure": "a calculated one from the Alexandria database"}, "ground_state": {"method": "r²SCAN", "program": "our DFT code", "energy_above_hull_meV_per_atom": 63, "magnetic_order": "none"}, "notes_on_the_results": {"notes": ["Within 1.5 eV of the Fermi level the density of states, per eV and atom and averaged over about 0.1 eV, is highest (1.59) at +1.10 eV. It stays above half of that from +0.53 to +1.33 eV. Within 1.5 eV of the Fermi level it is lowest (0.25) at the upper end of that range."]}, "run_times": {"this_property": ["Our DFT code, r²SCAN single point with density of states (4 atoms, 8×8×8 k-mesh, 15×15×15 k-mesh for the density of states): 30 s on 4 vCPUs (AMD EPYC)."]}}